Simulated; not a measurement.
{"formula": "Ba2BiSbO6", "space_group": "Fm-3m", "property": "Seebeck coefficient against doping and temperature", "of": {"carriers": "holes"}, "method": {"name": "Boltzmann equation at a constant relaxation time, on r²SCAN's bands with spin–orbit coupling", "program": "The DFT code and BoltzTraP2 26.3.1", "known_error": "In our only tests with gaps over 1 eV in r²SCAN, on three oxides and TiCoSb, whose gaps reach 2.2 eV, it fell short of all 14 measured coefficients, typically by a third."}, "notes": ["BoltzTraP2 interpolated the bands from 142 k-points that symmetry leaves distinct, and misses further points near the edges by about 1 meV.", "Each mass is that of one parabolic band with as many holes and the same conductivity or Seebeck coefficient.", "While one sign of carrier conducts, the coefficient depends on how the relaxation time changes with energy, and not on its length. The second set of values has scattering in proportion to the density of states, which in doped crystals missed measurements by more, nearly always falling short, and sometimes had the wrong sign.", "The highest power factor is sought among the dopings of 10¹⁷ to 10²¹ per cm³ that give the coefficient the carriers' own sign, and leave the Fermi level within 0.5 eV of the gap.", "Doping only moves the Fermi level in the static crystal's bands, which is crude at 10²¹ per cm³. Phonon drag and polarons are left out, and whether the crystal can be so doped or so heated isn't calculated.", "The remaining notes are on the crystal's structure and ground state.", "A measured crystal that otherwise matches it is reported with a distortion to a lower symmetry, which the calculated one lacks.", "A real form can lie above another if it is made at high pressure or temperature. DFT can also misrank two forms, as r²SCAN puts rutile above anatase, and hcp Co above bcc.", "With spin–orbit coupling a gap in r²SCAN is usually too narrow, so it needn't be nearer the real one than the gap without."], "caution": "The crystal's structure or ground state is in some doubt; see the notes after the results.", "values": {"net_doping_per_cm3": [1e+18, 1e+19, 1e+20, 1e+21], "seebeck_coefficient_microvolt_per_K": {"300 K": [619, 421, 230, 66], "600 K": [695, 497, 300, 109], "900 K": [730, 531, 333, 136]}, "seebeck_coefficient_with_scattering_by_density_of_states_microvolt_per_K": {"300 K": [566, 369, 186, 68], "600 K": [672, 474, 281, 112], "900 K": [722, 524, 328, 141]}, "conductivity_over_relaxation_time_1e18_per_ohm_m_s": {"300 K": [0.042, 0.42, 4.2, 40], "600 K": [0.04, 0.4, 4.0, 39], "900 K": [0.039, 0.39, 3.9, 37]}, "fermi_level_below_the_valence_band_top_eV": {"300 K": [-0.12, -0.06, 0.01, 0.13], "600 K": [-0.29, -0.18, -0.05, 0.12], "900 K": [-0.49, -0.31, -0.12, 0.11]}, "conductivity_mass_in_electron_masses": {"300 K": [0.67, 0.67, 0.67, 0.71], "600 K": [0.7, 0.7, 0.7, 0.73], "900 K": [0.72, 0.72, 0.73, 0.75]}, "seebeck_mass_in_electron_masses": {"300 K": [2.6, 2.6, 2.7, 2.2], "600 K": [2.4, 2.4, 2.4, 2.0], "900 K": [2.1, 2.1, 2.1, 1.8]}, "highest_power_factor_over_relaxation_time_1e10_W_per_m_K2_s": {"300 K": 27, "600 K": 54, "900 K": 74}, "doping_at_that_power_factor_per_cm3": {"300 K": 3e+20, "600 K": 5e+20, "900 K": 6e+20}, "seebeck_coefficient_at_that_power_factor_microvolt_per_K": {"300 K": 144, "600 K": 168, "900 K": 175}, "gap_of_these_bands_eV": 1.94}, "structure": {"cell": {"a": 8.578}, "sites": [["Ba", "8c", 0.25, 0.25, 0.25], ["Bi", "4a", 0, 0, 0], ["Sb", "4b", 0.5, 0.5, 0.5], ["O", "24e", 0.2678, 0, 0]], "relaxed_in": "r²SCAN", "starting_structure": "a calculated one from the Materials Project"}, "ground_state": {"method": "r²SCAN", "program": "dft", "energy_above_hull_meV_per_atom": 7, "magnetic_order": "none"}, "notes_on_the_results": {"notes": ["The bands have a gap of 1.94 eV, against a gap of 2.21 eV without spin–orbit coupling.", "Within 0.3 eV of their top, the valence bands have maxima at X (3 valleys). Valleys with a barrier of under 15 meV between them count as one.", "The remaining notes are on the crystal's structure and ground state.", "The crystal lies 7 meV per atom above another structure of this formula, a measured one (COD 2100574) in space group R-3.", "Without spin–orbit coupling, a wide gap in r²SCAN of an oxide of Bi is typically within about 10% of the measured edge of absorption."]}, "run_times": {"this_property": ["r²SCAN+SOC single point with band energies (10 atoms, 4×4×4 k-mesh, bands at 16 k-points): 19 s on 4 vCPUs (Intel Xeon).", "r²SCAN+SOC single point with band energies, 2 runs (10 atoms, 4×4×4 k-mesh): 10 s (bands at 79 k-points) and 10 s (bands at 87 k-points) on 16 vCPUs (AMD EPYC).", "BoltzTraP2, band interpolation and Boltzmann transport (10 atoms, 2 bands, 142 irreducible k-points): 5 s on 4 vCPUs (AMD EPYC).", "BoltzTraP2, band interpolation and search for valleys (10 atoms, 2 bands, 142 irreducible k-points): 4 s on 4 vCPUs (AMD EPYC).", "Together these used 7.2 vCPU-minutes."]}}